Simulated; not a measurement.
{"formula": "Ni4Pd5Cu", "space_group": "P4/mmm", "property": "magnetic ground state among collinear orders", "method": {"name": "r²SCAN", "program": "dft", "known_error": "On metals of V to Ni other than oxides and halides in our tests, it told rightly whether a magnet has a net moment or is an antiferromagnet in 82 of 96, made strong magnets' net moments 14% too large on average, and gave moments to 13 of 22 that have no magnetic order. Its competing phases and elements may have used any of our builds. Put on one zero, their energies agreed within 0.13 meV per atom in nine of ten, but about one magnetic run in fifty ended in another state."}, "notes": ["The moments are spins alone, and a site's is that within a sphere whose radius is about 0.4 of its atom's shortest bond.", "A label such as Ni1 counts that element's sites, in the structure's order.", "Moments that are too large can reverse the polarisation's sign, as they do in iron.", "In our tests r²SCAN made most magnetic metals' net moments too large, a few by over half. A weak moment can be several times too large, and even a large one may not be real."], "caution": "Some of these results are doubtful; see the notes after them.", "structure": {"cell": {"a": 2.705, "c": 17.765}, "sites": [["Ni", "2g", 0, 0, 0.0995], ["Ni", "2g", 0, 0, 0.2993], ["Pd", "1c", 0.5, 0.5, 0], ["Pd", "2h", 0.5, 0.5, 0.1997], ["Pd", "2h", 0.5, 0.5, 0.398], ["Cu", "1b", 0, 0, 0.5]], "relaxed_in": "r²SCAN", "starting_structure": "a calculated one from the Alexandria database"}, "values": {"magnetic_order": "ferromagnetic", "kind_of_order_is_decided_in_this_method": false, "net_moment_μB_per_formula_unit": 5.06, "magnetisation_T": 0.45, "site_moments_μB": {"Ni1": 0.98, "Ni2": 1.0, "Pd1": 0.34, "Pd2": 0.35, "Pd3": 0.21}, "spin_polarisation_at_fermi_level_percent": -74, "list_of_orders": [{"order": "parallel spins", "energy_meV_per_magnetic_atom": 0}, {"order": "spins opposed in none of the Ni1–Ni1 pairs at 3.53 Å, none of the Ni1–Ni2 pairs at 3.55 Å and all of the Ni2–Ni2 pairs at 7.13 Å", "energy_meV_per_magnetic_atom": 0.7}, {"order": "spins opposed in none of the Ni1–Ni1 pairs at 3.53 Å, half of the Ni1–Ni2 pairs at 3.55 Å and all of the Ni2–Ni2 pairs at 7.13 Å (0.3 μB on only 2/3 of the Pd)", "energy_meV_per_magnetic_atom": 11.0}]}, "ground_state": {"method": "r²SCAN", "program": "dft", "energy_above_hull_meV_per_atom": 45}, "notes_on_the_results": {"notes": ["By their coarse meshes of k-points, the list's energies can be several meV off.", "The polarisation is averaged over about 0.1 eV, and is negative since it favours the minority spin.", "The crystal's relaxation moved far from the starting structure.", "The magnetic order is undecided, since the lowest states are too close to rank with confidence. One of them has opposed spins and no net moment, and the values are for another.", "This is the lowest state found from 34 collinear starts. The list's distances and energies, per Ni, are from rougher runs with fewer k-points, on the structure relaxed from parallel spins. With the full k-points, and relaxed only where that promised a gain, the best other state lies 1.5 meV per Ni higher. The list leaves out further states, from +21 up."]}}